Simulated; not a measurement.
{"formula": "FeCO3", "space_group": "C2/c", "property": "the electronic and static permittivities, Born charges and optical vibrations at Γ", "method": {"name": "the dielectric response, starting from the crystal as relaxed in r²SCAN+U (U = 2.5 eV on Fe)", "program": "our DFT code", "run_in": "r²SCAN+U, with HSE06's ε∞", "as_run": ["Our DFT code calculated the vibrations at Γ and the Born charges in r²SCAN+U, from the forces and the Berry phases with atoms moved, for the relaxed crystal, in its magnetic order and averaged over that order's domains. Perturbation theory here doesn't take that functional with spin, so the electronic permittivity is HSE06's, on the same structure. In our tests HSE06's electronic permittivity was 5% below the measured one in MnO, and 7 to 25% below PBEsol+U's in four oxides."], "by_quantity": ["birefringence: HSE06, on the structure from r²SCAN+U, of the electrons alone, at long wavelengths; in size", "electronic permittivity: HSE06, on the structure from r²SCAN+U", "refractive index: HSE06, on the structure from r²SCAN+U, of the electrons alone, at long wavelengths"], "in_general": "Perturbation theory gives the electronic permittivity and, except in most magnets, the Born charges. Where it can't take the ground state's functional, another stands in. Harmonic vibrations give the ions' part. Against measurements, r²SCAN's electronic permittivity was typically 5% off (HSE06's 2%), at worst 31% high or 66% low, and the top frequency 3%. Across 120 crystals, r²SCAN's static permittivity was typically 4% off below 20, and 21% above. Our DFT code gives the electrons' response and force constants. A repeat uses VASP. Our own scripts take slopes where runs give only forces or Berry phases, impose symmetry and sum rules, find the modes, and apply Gonze and Lee's formulas."}, "notes": ["Our DFT code calculated the vibrations at Γ and the Born charges in r²SCAN+U, from the forces and the Berry phases with atoms moved, for the relaxed crystal, in its magnetic order and averaged over that order's domains. Perturbation theory here doesn't take that functional with spin, so the electronic permittivity is HSE06's, on the same structure. In our tests HSE06's electronic permittivity was 5% below the measured one in MnO, and 7 to 25% below PBEsol+U's in four oxides."], "structure": {"cell": {"a": 8.231, "b": 4.65, "c": 5.779, "beta": 117.69}, "sites": [["Fe", "4c", 0.25, 0.25, 0], ["C", "4e", 0, 0.2483, 0.25], ["O", "4e", 0, 0.5238, 0.25], ["O", "8f", 0.1359, 0.1091, 0.252]], "relaxed_in": "r²SCAN+U (U = 2.5 eV on Fe)", "starting_structure": "a measured one from the Crystallography Open Database"}, "values": {"electronic_permittivity": "3.19 (in HSE06, on the structure from r²SCAN+U)", "static_permittivity": 7.5, "refractive_index": "1.785 (in HSE06, on the structure from r²SCAN+U)", "birefringence": "0.232 (in HSE06, on the structure from r²SCAN+U)", "lowest_optical_vibration_at_Γ_in_cm⁻¹": "175 (in r²SCAN+U)", "highest_vibration_at_Γ_without_the_longitudinal_shift_in_cm⁻¹": "1416 (in r²SCAN+U)", "highest_vibration_at_Γ_with_the_longitudinal_shift_in_cm⁻¹": 1584}, "notes_on_the_results": {"notes": ["Electronic permittivity ε∞, with the ions held: 3.48 along b, and from 2.66 to 3.42 in the plane of a and c, with a mean of 3.19. Well below the gap and above the vibrations, the mean gives a refractive index of 1.785, and the birefringence is 0.232.", "Born charges in e, as means over directions: Fe +2.43, C +2.40 (principal values +0.37, +3.36 and +3.46), O1 −1.61 (principal values −2.73, −1.39 and −0.72), O2 −1.61 (principal values −2.64, −1.41 and −0.77).", "Static permittivity, with the ions free and the cell held: 8.43 along b, and from 6.24 to 7.95 in the plane of a and c, with a mean of 7.54. Of the 4.35 that the ions add to the mean, 0.67 comes from the vibration at 298 cm⁻¹ (kinetic energy 62% O and 31% Fe), 0.62 from that at 191 cm⁻¹ (56% O and 40% Fe) and 0.60 from that at 324 cm⁻¹ (62% O and 32% Fe). The lowest vibration that adds 0.1 or more is at 175 cm⁻¹ (51% Fe and 46% O), and adds 0.45. The polar vibrations' mean frequency, weighted by what each adds and taken over inverse squares, is 242 cm⁻¹.", "Optical vibrations at Γ, without the longitudinal shift, run from 175 to 1416 cm⁻¹, and number 27. The lowest one's kinetic energy is 51% Fe and 46% O, and the highest one's 74% C and 26% O. With the field that a long polar wave brings, the highest frequency in any direction is 1584 cm⁻¹.", "For comparison, the crystal was relaxed again and calculated wholly in PBEsol, with a U of 3.5 eV on Fe. Its volume there is 0.9% smaller. That gives a mean electronic permittivity of 3.62 and a static one of 8.28, with the lowest vibration at 170 cm⁻¹."]}, "run_times": {"this_calculation": ["Our DFT code, r²SCAN+U finite-difference Γ-point phonons with their ground state (20 atoms, 54 k-points, spin-polarised): 57 min on 16 vCPUs (Intel Xeon).", "Our DFT code, r²SCAN+U single point with Berry-phase polarisation, 31 runs (20 atoms, 60 k-points, spin-polarised): 58 s to 3.1 min each on 16 vCPUs, summing to 56 min.", "Our DFT code, HSE06 single point (20 atoms, 18 k-points, spin-polarised): 13 min on 16 vCPUs (Intel Xeon).", "Our DFT code, HSE06 DFPT permittivity and Born charges with their ground state (20 atoms, 18 k-points, spin-polarised): 32 min on 16 vCPUs (Intel Xeon).", "Our DFT code, PBEsol+U single point, 4 runs (20 atoms, spin-polarised): from 5 s (36 k-points, light settings) to 43 s (54 k-points) on 4 vCPUs (AMD EPYC), summing to 81 s.", "Our DFT code, PBEsol+U single point (20 atoms, 200 k-points, spin-polarised): 31 s on 16 vCPUs (AMD EPYC).", "Our DFT code, PBEsol+U search for the lowest filling of the orbitals, 2 runs (20 atoms, spin-polarised, light settings): 4 s (12 k-points) and 67 s (18 k-points) on 4 vCPUs (AMD EPYC).", "Our DFT code, PBEsol+U relaxation (20 atoms, 54 k-points, spin-polarised, 14 steps): 1.9 min on 16 vCPUs (AMD EPYC).", "Our DFT code, PBEsol+U single point with band energies, 3 runs (20 atoms, 200 k-points, spin-polarised): from 12 s to 23 s (both of those: bands at 25 k-points) on 16 vCPUs, summing to 56 s.", "Our DFT code, PBEsol+U DFPT Γ-point phonons, permittivity and Born charges with their ground state (20 atoms, 48 k-points, spin-polarised): 18 min on 16 vCPUs (Intel Xeon).", "Together these used 48 vCPU-hours."]}}